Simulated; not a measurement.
{"formula": "Rh6PtCu", "space_group": "C2/m", "property": "Bader charges", "method": {"name": "r²SCAN, with Bader's analysis of the density", "program": "our DFT code", "known_error": "In our tests on over 100 crystals, our DFT code's and VASP's mean charges of an element differed by 0.01 e in the median, and by about 0.3 e at most, in perchlorates, where our DFT code's match a calculation with all the electrons."}, "notes": ["Sites are numbered by element in the order of the structure's list, and are given only where an element's atoms differ by 0.05 e or more.", "A Bader charge is not an oxidation state: in a salt it's usually smaller, and in an alloy it also counts how the atoms share the space.", "Our own script averages the atoms' charges, and gives any maximum of the density on a bond between two like atoms of a non-metal or metalloid to those atoms.", "Electrons between the atoms, as in an electride, count as an atom's unless the density has a maximum there.", "The values leave out spin–orbit coupling."], "structure": {"cell": {"a": 8.481, "b": 3.802, "c": 7.593, "beta": 116.54}, "sites": [["Rh", "4i", 0.2452, 0, 0.8677], ["Rh", "4i", 0.2525, 0, 0.3805], ["Rh", "4i", 0.4994, 0, 0.7491], ["Pt", "2a", 0, 0, 0], ["Cu", "2c", 0, 0, 0.5]], "relaxed_in": "r²SCAN", "starting_structure": "a calculated one from the Alexandria database"}, "values": {"mean_charges_e": {"Rh": 0.01, "Pt": -0.3, "Cu": 0.24}, "charges_of_unlike_sites_e": {"Rh1": 0.04, "Rh2": -0.04, "Rh3": 0.03}, "mean_basin_volumes_Å3": {"Rh": 13.9, "Pt": 15.5, "Cu": 10.4}}, "ground_state": {"method": "r²SCAN", "program": "our DFT code", "energy_above_hull_meV_per_atom": 54, "magnetic_order": "none"}, "run_times": {"this_property": ["Our DFT code, r²SCAN single point with Bader charges (8 atoms, 882 k-points): 20 s on 16 vCPUs (Intel Xeon)."]}}